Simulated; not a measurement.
{"fragment": "MoON", "formula": "MoNO", "face": "β-Mo₂N(001)", "about": "Part of a network of reactions for the thermal atomic layer deposition of Mo2N on itself. The slab was cut from the crystal at rev-vdW-DF2's lattice (a = 4.244, c = 7.987 Å), and is 10.3 Å thick, with its lowest 67% of atoms held and Mo and N outermost. In rev-vdW-DF2 it had the lowest surface energy of 12 endings with the film's own formula, of 8 low-index faces that aren't polar, each in its smallest cell. In rev-vdW-DF2's tests of this slab with Cl, CO and an adatom, a finer k-mesh than the energies' moved an energy of adsorption by up to 0.03 eV (1.3%), a wider cell (where the site was the same) by 0.01 eV (0.4%), and more held layers by 0.01 eV (0.6%), where the percentages are of those energies' mean size. In rev-vdW-DF2 3.5% of the bulk crystal's phonon modes are imaginary, down to 125i cm⁻¹, so it may distort, though this slab didn't. By that functional's static energies this ending would take up more N wherever the film is stable, so a lone fragment here binds to a face that would probably be partly covered. Vibrations are taken on a rigid slab, so by the reduced mass the stretch of a bond to one of its N, other than H's, can be a quarter or more too low. The film is taken to be this form of the crystal, though it may grow in another, or be amorphous.", "method": "Plane-wave PAW DFT. rev-vdW-DF2 made the structures and vibrations, from starts that learned potentials proposed, and r²SCAN+rVV10, optB88-vdW and RPBE are single points on those structures. optB88-vdW is close kin to rev-vdW-DF2, so their agreement shows little, and RPBE has no dispersion, so it binds large fragments too weakly. A star marks what is adsorbed. Each fragment is alone in its cell on a clean face, where a film that grows is crowded and rough. Energies are electronic, with no zero-point energy unless they say so. The slab is Mo72N36, with its lowest 72 atoms held, in a cell of 1.08 nm² by 27.5 Å, with a dipole correction. Its k-mesh is 2×2 shifted for structures and 3×3 shifted for energies, which are extrapolated from a Gaussian smearing of 0.2 eV. Each energy had a search for lower electronic states. rev-vdW-DF2's also tested for a magnet, and the other methods have spin only where it found one. Free molecules and solids were relaxed in rev-vdW-DF2 too, in cells and meshes of their own, and each method has one cutoff for them and the slab. Atoms count as bonded within 1.22 times the sum of their covalent radii plus 0.1 Å, and hollows of different stacking aren't told apart. Wavenumbers are with the slab held still, so by the reduced mass the stretch of a bond to one of its atoms is too low, by up to about half where that atom is much the lighter.", "search": "The learned potential PET-MAD relaxed 112 starts, which were made by docking it at random sites. It then tried 64 changes to the lowest. Another learned potential relaxed 144 more starts. DFT relaxed 5 of the proposed structures.", "known_errors": ["Against 9 binding energies of H, O and small molecules on Ru, Rh and Ir, derived from measurements, the mean absolute error was 0.33 eV (29% of the mean size) in rev-vdW-DF2, 0.49 (43%) in r²SCAN+rVV10, 0.33 (29%) in optB88-vdW and 0.29 (25%) in RPBE. In rev-vdW-DF2, all of them were too strong. RPBE's error is mostly that of NH₃ and two alkanes, which it binds too weakly or not at all. In rev-vdW-DF2, 7 differences between them of over 0.2 eV (0.61 on average) were 25% off, and 100% had the right sign. So rev-vdW-DF2 missed our pass mark (0.2 eV and 25%, with differences under 50% off and 85% right in sign). Trends between faces are barely tested. No measured case had a halogen, a precursor or a large ligand, or was on Mo or a compound.", "In all 26 whole reactions that were checked against tabulated enthalpies (of metal halides, carbonyls and RuO₄), all four methods put the way from the gaseous precursor to the film too far uphill, by a mean 1.6 to 1.9 eV a molecule (47% to 57% of the mean size). Their spread doesn't show this error, and how it's shared among the steps is unknown.", "A random 75 early fragments were searched again, about three times as hard and from another seed. In rev-vdW-DF2 that found a state over 0.1 eV lower (3% of a mean formation energy) in 6 of them, by at most 0.8 eV. The larger ones among them had had about 50 to 65 starts on PET-MAD, where later ones have 112."], "formation_energy_eV": {"reaction": "Mo(solid) + NH3(g) + H2O(g) → MoON* + 2.5 H2(g)", "rev-vdW-DF2": -0.38, "r²SCAN+rVV10": -0.3, "optB88-vdW": -0.62, "RPBE": 0.4, "range": "1.02 eV, 240% of their mean size (0.32 eV without RPBE)", "signs": "differ, but only by RPBE's"}, "in_rev-vdW-DF2": {"bonded": "Mo to 4 Mo; N to 2 Mo; O to 1 Mo", "bonds_to_the_slab_Å": {"Mo1–Mo(s)": [2.51, 2.67, 3.04, 3.31], "N2–Mo(s)": [2.07, 2.1], "O3–Mo(s)": [2.02]}, "own_bonds_Å": {"Mo1–N2": 1.82, "Mo1–O3": 1.84}, "bader_charge_e": -1.07, "bader_charges_e": {"Mo1": 1.1, "N2": -1.18, "O3": -0.99}, "work_function_eV": {"clean": 4.15, "with_it": 4.28}, "d_band_centre_of_the_bonded_atoms_when_clean_eV": -0.3, "largest_move_of_a_slab_atom_Å": 0.25, "wavenumbers_cm-1": "115 130 172 232 341 410 444 685 759", "poses_and_their_eV_above_it_on_the_structures_mesh": [["Mo to 4 Mo; N to 2 Mo; O to 1 Mo", 0.0], ["Mo to 4 Mo; N to 2 Mo; O to 1 Mo", 0.22], ["Mo to 4 Mo; N to 1 Mo; O to 1 Mo", 0.25], ["Mo to 4 Mo; N to 2 Mo", 0.58], ["Mo to 4 Mo; N to 2 Mo", 0.59]], "structure_Å": "Mo1 0.00 0.00 1.72; N2 -1.76 -0.19 1.30; O3 1.03 -1.52 1.83; Mo(s) 0.87 1.27 -0.26; Mo(s) -2.15 -1.56 -0.25; Mo(s) -2.02 1.24 -0.18; Mo(s) 0.79 -1.71 -0.18"}, "run_times": ["a search for a fragment's poses with the learned potential PET-MAD (111 atoms): 770 s on 16 vCPUs (AMD EPYC).", "relaxations with a learned potential, and not DFT (111 atoms): 17 s on one shared H100.", "rev-vdW-DF2 relaxation of a slab, 6 runs (108 to 111 atoms): 56 to 659 s each on 16 vCPUs (AMD EPYC, Intel Xeon).", "rev-vdW-DF2 single point on a slab, with a search for lower electronic states, 3 runs (108 to 111 atoms): 31 to 1,487 s each on 16 vCPUs (AMD EPYC, Intel Xeon).", "r²SCAN+rVV10 single point on a slab, with a search for lower electronic states, 2 runs (108 to 111 atoms): 227 to 492 s each on 16 vCPUs (AMD EPYC, Intel Xeon).", "optB88-vdW single point on a slab, with a search for lower electronic states, 2 runs (108 to 111 atoms): 80 to 95 s each on 16 vCPUs (AMD EPYC, Intel Xeon).", "RPBE single point on a slab, with a search for lower electronic states, 2 runs (108 to 111 atoms): 80 to 122 s each on 16 vCPUs (AMD EPYC, Intel Xeon).", "rev-vdW-DF2 force constants of an adsorbate by finite differences in the DFT code (111 atoms): 351 s on 16 vCPUs (AMD EPYC)."]}